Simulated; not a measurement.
{"formula": "Cs2NaCaBr5", "space_group": "Cmc2_1", "property": "Bader charges", "method": {"name": "r²SCAN+rVV10, with Bader's analysis of the density", "program": "our DFT code", "known_error": "In our tests on over 100 crystals, our DFT code's and VASP's mean charges of an element differed by 0.01 e in the median, and by about 0.3 e at most, in perchlorates, where our DFT code's match a calculation with all the electrons."}, "notes": ["A Bader charge is not an oxidation state: in a salt it's usually smaller, and in an alloy it also counts how the atoms share the space.", "Our own script averages the atoms' charges, and gives any maximum of the density on a bond between two like atoms of a non-metal or metalloid to those atoms.", "The remaining notes are on the crystal's structure and ground state.", "The gap of a halide in r²SCAN+rVV10 is typically 25 to 35% too narrow, by our tests."], "caution": "The crystal's structure or ground state is in some doubt; see the notes after the results.", "values": {"mean_charges_e": {"Cs": 0.83, "Na": 0.87, "Ca": 1.58, "Br": -0.82}, "mean_basin_volumes_Å3": {"Cs": 38.1, "Na": 10.6, "Ca": 14.3, "Br": 44.4}}, "structure": {"cell": {"a": 4.499, "b": 19.505, "c": 14.817}, "sites": [["Cs", "4a", 0, 0.1074, 0], ["Cs", "4a", 0, 0.1399, 0.3912], ["Na", "4a", 0, 0.4875, 0.2234], ["Ca", "4a", 0, 0.2061, 0.6803], ["Br", "4a", 0, 0.0619, 0.6339], ["Br", "4a", 0, 0.2828, 0.053], ["Br", "4a", 0, 0.3143, 0.3075], ["Br", "4a", 0, 0.3551, 0.6933], ["Br", "4a", 0, 0.4937, 0.9062]], "relaxed_in": "r²SCAN+rVV10", "starting_structure": "a calculated one from the Alexandria database"}, "ground_state": {"method": "r²SCAN+rVV10", "program": "our DFT code", "energy_above_hull_meV_per_atom": 47, "magnetic_order": "none"}, "notes_on_the_results": {"notes": ["The remaining notes are on the crystal's structure and ground state.", "The crystal's relaxation moved far from the starting structure."]}, "run_times": {"this_property": ["Our DFT code, r²SCAN+rVV10 single point with Bader charges (18 atoms, 80 k-points): 43 s on 16 vCPUs (Intel Xeon)."]}}